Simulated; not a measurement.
{"formula": "EuMg2", "space_group": "P6_3/mmc", "property": "optical response and colour of a metal", "method": {"name": "r²SCAN", "program": "dft", "known_error": "In our tests on 21 metals, its reflectance near 633 nm missed the measured one by 4 percentage points in the median, but by 19 to 28 in copper, TiN and AuAl₂, and in an earlier test by 38 in VN."}, "notes": ["The spectrum is that of independent particles, without local fields or spin–orbit coupling. The free electrons' damping isn't calculated, but taken as 0.1 eV. The transitions between bands are smeared by 0.1 eV, and their lifetimes, which would smooth peaks and dips, are left out.", "A reflectance is a flat surface's at normal incidence, and the colour is that of its mirror reflection in daylight. They and ε are means over polarisations. The film is free-standing and has that mean ε, and the sunlight is AM1.5G. The sphere is far smaller than the wavelength, and a value for a range is a mean over photon energy.", "The lowest plasmon is taken as the first energy at which ε₁ rises through zero with an ε₂ under 2, or under 5 if that zero is sharp. The strongest peak of energy loss can lie far higher. Over 8 eV ε₁ often grazes zero, so the plasmon can be many eV wide, and another zero could have counted. Its energy hasn't been tested against measurement.", "The remaining notes are on the crystal's structure and ground state.", "r²SCAN puts Eu's filled 4f levels too high, which narrows the gap of a compound of divalent Eu or closes it, and its volume can be 5% too small.", "r²SCAN can choose the wrong magnetic order in a metal."], "caution": "Some of these results are doubtful; see the notes after them.", "structure": {"cell": {"a": 6.296, "c": 10.198}, "sites": [["Eu", "4f", "1/3", "2/3", 0.0593], ["Mg", "2a", 0, 0, 0], ["Mg", "6h", 0.8331, 0.6662, 0.25]], "relaxed_in": "r²SCAN", "starting_structure": "a measured one from the Crystallography Open Database"}, "values": {"unscreened_plasma_energy_of_free_electrons_eV": 2.4, "polarisation_of_plasmon_and_onset": "across c", "lowest_plasmon_eV": 10.13, "interband_onset_eV": null, "reflectance_percent": {"450 nm": 56, "550 nm": 60, "633 nm": 71, "650 nm": 71}, "permittivity_at_633_nm": {"ε1": -11, "ε2": 9.5}, "interband_ε2": {"0.5 eV": 105, "0.75 eV": 63, "1 eV": 43, "1.25 eV": 29, "1.5 eV": 18, "2 eV": 8.9, "3 eV": 6.9, "5 eV": 2.8}, "plasmonic_quality_−ε1/ε2_at_633_nm": 1.2, "colour_CIELAB": {"L*": 83, "a*": 5, "b*": 6, "C*": 8}, "sunlight_absorbed_by_an_opaque_piece_percent": 30, "daylight_through_a_10_nm_film_percent": 41, "width_of_hyperbolic_range_eV": null, "absorption_of_a_small_sphere_in_water_um2_per_um3": {"400 to 700 nm": 29, "700 to 1350 nm": 4.3}, "mean_interband_ε2_from_800_to_2500_nm": 47}, "ground_state": {"method": "r²SCAN", "program": "dft", "energy_above_hull_meV_per_atom": 0, "magnetic_order": "antiferromagnetic"}, "notes_on_the_results": {"notes": ["The free electrons' plasma energy is 2.40 eV (2.5 across c and 2.1 along c). The plasmon is given for light polarised across c, where the crystal conducts best. With the transitions between bands, the lowest plasmon lies at 10.13 eV, where that polarisation's ε₁ rises through zero and ε₂, with the free electrons' part, is 0.24.", "For light polarised across c, the ε₂ of the transitions between bands is already over 1 at 0.3 eV, the lowest energy that is looked at, so no onset is given. A clear window, in which it stays under 1 just above the plasmon, is looked for only where the plasmon lies under 5 eV.", "At 633 nm, depending on the polarisation, the reflectance runs from 68 to 73%, a contrast of 6 points by the unrounded values.", "The absorption of a small sphere of it in water has no strong, clear peak between 0.5 and 5 eV, but rises to 183 μm² per μm³ by 5 eV. The sphere's plasmon needs ε₁ near −3.5 and a small ε₂.", "From 0.3 eV, the lowest energy that is looked at, to 0.35 eV, ε₁ is negative for one polarisation and positive for another. But to count as hyperbolic it has to be larger in size than ε₂ in both, and no such range is 0.05 eV wide. Within that stretch it comes nearest at 0.30 eV, where ε is −72 + 207i across c and 9.6 + 176i along c.", "These are the figures of the magnetic order that is given, and can change much with that order. The plasma energy and colour can be far off if the moments are false. Its magnetic order, with its orbitals, has less symmetry than the structure, and so adds to any difference between polarisations. Domains, or warmth, would average that part out. r²SCAN misplaces the f levels of Eu, so the transitions from or to them are unreliable.", "The order of its spins splits polarisations that the structure makes alike, so its contrast between polarisations and any hyperbolic range may owe something to that order, and aren't given as values.", "The remaining notes are on the crystal's structure and ground state.", "In its magnetic order, a distortion strains the crystal by up to 0.2% and shifts atoms by up to 0.02 Å, which is averaged out in the structure that is given."]}, "run_times": {"this_property": ["r²SCAN single point with independent-particle optics (24 atoms, 160 k-points, 285 empty bands, spin-polarised): 2.7 h on 16 vCPUs (AMD EPYC)."]}}